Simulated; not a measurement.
{"formula": "IrGa", "space_group": "P2_13", "property": "Bader charges", "method": {"name": "r²SCAN, with Bader's analysis of the density", "program": "our DFT code", "known_error": "In our tests on over 100 crystals, our DFT code's and VASP's mean charges of an element differed by 0.01 e in the median, and by about 0.3 e at most, in perchlorates, where our DFT code's match a calculation with all the electrons."}, "notes": ["A Bader charge is not an oxidation state: in a salt it's usually smaller, and in an alloy it also counts how the atoms share the space.", "Our own script averages the atoms' charges, and gives any maximum of the density on a bond between two like atoms of a non-metal or metalloid to those atoms.", "Electrons between the atoms, as in an electride, count as an atom's unless the density has a maximum there.", "The values leave out spin–orbit coupling."], "caution": "The crystal's structure or ground state is in some doubt; see the notes after the results.", "values": {"mean_charges_e": {"Ir": -0.77, "Ga": 0.77}, "mean_basin_volumes_Å3": {"Ir": 18.1, "Ga": 10.6}}, "structure": {"cell": {"a": 4.86}, "sites": [["Ir", "4a", 0.361, 0.361, 0.361], ["Ga", "4a", 0.6579, 0.6579, 0.6579]], "relaxed_in": "r²SCAN", "starting_structure": "a calculated one from the Alexandria database"}, "ground_state": {"method": "r²SCAN", "program": "our DFT code", "energy_above_hull_meV_per_atom": 20, "magnetic_order": "none"}, "notes_on_the_results": {"notes": ["The remaining notes are on the crystal's structure and ground state.", "The crystal lies 20 meV per atom above another structure of this formula, one built by analogy with a form of ZrIr, in space group C2/m.", "Another structure of this formula, a measured one (COD 1523837) in space group Pm-3m, lies 9 meV per atom below the crystal.", "Spin–orbit coupling takes the ground state's density of states at the Fermi level from 0.32 to 0.44 per eV per atom."]}, "run_times": {"this_property": ["Our DFT code, r²SCAN single point with Bader charges (8 atoms, 686 k-points): 20 s on 4 vCPUs (Intel Xeon)."]}}